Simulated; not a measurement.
{"formula": "Pd3Cu2Au4", "space_group": "C2/m", "property": "plasma frequency and Fermi velocity", "method": {"name": "r²SCAN", "program": "The DFT code and BoltzTraP2 26.3.1", "known_error": "In our tests on 28 metals, its plasma frequencies missed the measured ones by 13% in the median and were mostly too high, most of all in the magnets Fe and FeSn, at 1.7 and 2.6 times the measured."}, "notes": ["BoltzTraP2 interpolated the bands from 9434 irreducible k-points. The sums over the Fermi surface are at 300 K, without spin–orbit coupling. The plasma frequency is Drude's, unscreened. All electrons are taken to have one mean free path λ, which isn't calculated. Correlations that make electrons heavier are left out."], "structure": {"cell": {"a": 8.733, "b": 3.968, "c": 8.359, "beta": 107.07}, "sites": [["Pd", "2a", 0, 0, 0], ["Pd", "4i", 0.3321, 0, 0.4447], ["Cu", "4i", 0.3305, 0, 0.774], ["Au", "4i", 0.0036, 0, 0.3314], ["Au", "4i", 0.3334, 0, 0.1112]], "relaxed_in": "r²SCAN", "starting_structure": "a calculated one from the Alexandria database"}, "values": {"plasma_frequency_eV": 5.93, "rms_fermi_velocity_1e5_m_per_s": 8.06, "resistivity_times_mean_free_path_1e-16_ohm_m2": 11.9, "lowest_plasma_frequency_eV": 5.51, "highest_plasma_frequency_eV": 6.39, "resistivity_times_mean_free_path_along_best_axis_1e-16_ohm_m2": 10.9, "resistivity_times_mean_free_path_along_worst_axis_1e-16_ohm_m2": 13.4}, "ground_state": {"method": "r²SCAN", "program": "dft", "energy_above_hull_meV_per_atom": 25, "magnetic_order": "none"}, "notes_on_the_results": {"notes": ["The plasma frequency is 6.39 eV normal to the ab plane, 5.86 along a and 5.51 along b, with a root mean square of 5.93. On their own k-mesh, these sums have 0.32 states per eV and atom at the Fermi level.", "The resistivity times λ is 10.9 × 10⁻¹⁶ Ω m² at 10° from the normal to the ab plane, 11.8 at 10° from a and 13.4 along b, with a harmonic mean of 11.9."]}, "run_times": {"this_property": ["r²SCAN single point with band energies, 22 runs (9 atoms, 320 k-points): from 11 s (bands at 943 k-points) to 35 s (bands at 998 k-points) on 16 vCPUs, summing to 8.3 min.", "BoltzTraP2, band interpolation and Boltzmann transport, 3 runs (9 atoms, 5 bands): from 9 s (164 irreducible k-points) to 13 s (1,214 irreducible k-points) on 4 vCPUs (AMD EPYC), summing to 31 s.", "BoltzTraP2, band interpolation and Boltzmann transport, 2 runs (9 atoms, 5 bands): 38 s (3,989 irreducible k-points) and 3.6 min (9,434 irreducible k-points) on 32 vCPUs (AMD EPYC).", "Together these used 4.5 vCPU-hours."]}}